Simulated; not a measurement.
{"material": "amorphous Sb₁₆Ge₁₄Se₅₃Te₁₇", "nominal_atomic_percent": {"Ge": 14.0, "Sb": 16.0, "Se": 53.0, "Te": 17.0}, "how_its_cells_were_made": "A learned potential (a NEP) cooled 6 melts of about 100 atoms (starting temperature 1200 K) at 0.7 K/ps, under 0.3 GPa, and another, PET-MAD, annealed them. VASP, in r²SCAN+rVV10 without spin, then relaxed each glass's atoms and volume at 0 K. The melts were cooled under a load, which was chosen to bring six trial glasses near their measured densities. So fast a quench leaves more disorder than a real glass has, and the composition may really crystallise or unmix.", "cell": "Number 5 of 6. One cell's values scatter about the glass's.", "atoms_in_the_cell": {"Ge": 14, "Sb": 16, "Se": 53, "Te": 17}, "structure": {"method": "A learned potential's quench, last relaxed in r²SCAN+rVV10 by our DFT code.", "cubic_cell_side_angstrom": 14.742, "positions_angstrom": {"Ge": [[8.48, 0.33, 13.56], [12.07, 14.62, 14.74], [6.82, 0.13, 6.0], [13.59, 6.66, 6.58], [0.62, 13.51, 0.92], [10.94, 6.76, 4.38], [10.89, 5.18, 10.78], [3.59, 1.27, 7.49], [5.5, 4.59, 8.13], [7.4, 11.19, 6.47], [10.64, 3.04, 13.81], [2.94, 1.49, 0.55], [0.21, 7.18, 0.03], [11.83, 11.68, 9.8]], "Sb": [[14.25, 4.33, 3.72], [9.64, 2.4, 5.05], [12.2, 11.58, 13.13], [3.81, 11.52, 5.42], [4.72, 14.66, 12.53], [7.69, 8.87, 3.48], [0.76, 10.38, 8.12], [2.88, 4.81, 1.12], [1.44, 10.8, 2.57], [4.07, 11.74, 9.59], [8.23, 3.13, 9.41], [11.48, 12.68, 6.56], [0.32, 14.47, 7.18], [2.16, 5.5, 7.18], [9.6, 7.46, 0.3], [7.58, 0.15, 2.52]], "Se": [[4.2, 3.37, 6.48], [5.43, 9.89, 6.65], [6.81, 12.81, 4.78], [13.73, 1.74, 3.92], [4.4, 6.66, 8.3], [11.27, 8.5, 13.32], [7.72, 4.67, 7.32], [2.55, 6.24, 4.6], [0.16, 4.86, 0.43], [8.96, 0.64, 6.88], [0.96, 7.62, 12.53], [1.06, 0.58, 14.18], [10.21, 12.06, 11.5], [11.85, 4.88, 12.95], [9.09, 9.85, 5.45], [12.15, 13.83, 8.8], [8.08, 12.24, 8.41], [6.31, 1.69, 4.25], [13.1, 13.49, 1.77], [4.68, 14.53, 0.44], [14.26, 7.7, 4.51], [7.39, 7.37, 13.62], [1.79, 8.04, 1.59], [5.71, 3.36, 10.14], [2.04, 9.71, 5.97], [11.49, 10.37, 7.88], [4.0, 10.4, 3.06], [2.56, 2.57, 2.59], [11.72, 4.85, 3.19], [9.32, 9.7, 1.61], [1.87, 13.54, 2.88], [2.36, 0.38, 5.69], [0.29, 7.33, 8.32], [14.24, 4.38, 6.37], [2.66, 9.63, 9.85], [8.66, 6.46, 3.68], [9.91, 1.54, 12.12], [7.11, 13.62, 12.31], [5.51, 14.7, 7.97], [12.29, 2.15, 0.49], [13.59, 10.74, 11.09], [11.71, 7.24, 9.96], [13.15, 14.03, 12.75], [9.98, 0.78, 3.08], [3.67, 12.33, 12.13], [8.57, 5.1, 11.06], [8.87, 3.86, 0.45], [3.58, 3.26, 13.87], [1.19, 11.4, 0.02], [9.85, 13.62, 0.16], [11.68, 3.77, 9.0], [11.21, 6.63, 6.76], [1.51, 12.88, 8.92]], "Te": [[12.22, 1.57, 5.94], [2.3, 3.92, 10.19], [5.12, 6.18, 4.63], [14.11, 12.38, 5.57], [13.09, 2.13, 10.38], [12.84, 8.53, 0.69], [6.89, 10.49, 10.4], [3.98, 8.92, 14.71], [6.99, 2.08, 0.32], [5.83, 5.01, 2.26], [3.34, 6.86, 13.01], [2.35, 1.18, 9.8], [6.46, 9.7, 13.38], [12.17, 9.07, 4.06], [14.69, 3.86, 11.71], [9.77, 8.71, 10.67], [7.34, 7.99, 9.38]]}}, "density": {"method": "The volume that VASP's r²SCAN+rVV10 gave after the learned potential's quench.", "known_error": "It was about 4% under the measured density in 32 chalcogenide glasses and films.", "g_per_cm3": 4.83}, "thermal_conductivity": {"method": "Calculated by the harmonic theory of Allen and Feldman, in r²SCAN+rVV10 without spin, by our plane-wave PAW DFT code. That relaxed the cell's atoms again at its volume, to 0.003 eV/Å, and found its force constants by perturbation theory, at 300 eV and Γ. They were interpolated to 4×4×4 wavevectors, with the long-ranged forces of the Born charges. A mode's diffusivity sums its couplings to the others by the heat flux, and we gave that sum's delta function a Gaussian's standard deviation of 0.34 meV, which is four spacings of the lower half of the modes. The modes have Bose–Einstein statistics, and the structure is frozen at every temperature. Anharmonicity, the long free paths of sound waves, any electrons' heat and a film's interfaces are left out.", "known_error": "It usually reads low, and it failed its check on changes. For about 35 chalcogenide glasses and films at room temperature, it gave a median of about 0.75 of the measured value, and 0.6 to 1.15 for eight in ten. Most bulk selenides read about 0.7, as did Ge₂Sb₂Te₅, the best-measured film, while one laboratory's films and two Te-rich glasses mostly read high. It followed the changes among bulk Ge–Ga–Se glasses, but among like tellurides it did worse than assuming none. Other temperatures are unchecked, and many such glasses soften or crystallise below 600 K.", "cautions": ["Some of these results are doubtful; see the notes after them."], "at_300_k_w_per_m_k": 0.142, "along_x_y_and_z_at_300_k_w_per_m_k": [0.173, 0.128, 0.124], "by_temperature_w_per_m_k": {"100 K": 0.13, "150 K": 0.137, "200 K": 0.139, "250 K": 0.141, "300 K": 0.142, "400 K": 0.142, "500 K": 0.143, "600 K": 0.143}, "notes_on_the_results": {"cautions": ["In this cell, some interpolated modes away from Γ are imaginary, and are left out."]}}, "dielectric_response": {"method": "Perturbation theory in r²SCAN+rVV10 by our DFT code, on one shifted k-point, with the ions' part from the harmonic modes at Γ. One soft mode can dominate that part in a cell.", "known_error": "These weren't checked against measurements, and defect levels in a quenched cell's gap can inflate them. In 99 chalcogenide cells the electronic constant was a median 6% above that of a method in VASP, and the static one 9%. In this cell, the program warned that the k-points may be too few for this response.", "electronic_dielectric_constant": 9.52, "static_dielectric_constant": 20.7, "mean_born_charges_e": {"Ge": 2.49, "Sb": 3.04, "Se": -1.59, "Te": 0.05}}, "run_times": ["r²SCAN+rVV10 relaxation, perturbation theory with a field and Allen–Feldman sums in our DFT code (100 atoms): 1,103 s on 16 vCPUs (AMD EPYC)."]}